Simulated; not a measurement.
{"formula": "Rb2CuCl2F2", "space_group": "Immm", "property": "relaxed structure and formation energy", "method": {"name": "r²SCAN", "program": "dft", "known_error": "On oxides and halides in our tests, it missed measured formation enthalpies by 0.07 eV per atom and volumes by 1% on average. Its competing phases and elements may have used any of our builds. Put on one zero, their energies agreed within 0.13 meV per atom in nine of ten, but about one magnetic run in fifty ended in another state."}, "notes": ["A learned potential took the relaxation's first steps, and DFT finished it. No distortion of lower symmetry was looked for, except any that an order of spins or orbitals brings, so the crystal may be unstable against one.", "The hull is built from a list of measured and predicted phases of these elements, in the same method. Most of those were relaxed by a learned potential and then loosely by DFT, which in a few left the potential's cell as it was.", "In our tests the cohesive energies of 22 transition metals missed by 0.4 eV per atom on average, and a compound carries its elements' errors in proportion.", "A label such as F1 counts that element's sites, in the structure's order.", "The formation energy is relative to bcc Rb, fcc Cu, Cl₂ molecules and F₂ molecules.", "Its gap is called direct or indirect in the zone of the magnetic cell, which is twice as large as the crystal's primitive cell and folds its bands.", "r²SCAN can choose the wrong magnetic order, or give one to a crystal that really has none."], "caution": "Some of these results are doubtful; see the notes after them.", "values": {"formation_energy_eV_per_atom": -2.052, "energy_above_hull_meV_per_atom": 50, "cohesive_energy_eV_per_atom": 3.44, "band_gap_eV": 0.83, "gap_is_direct": false, "least_direct_gap_eV": 0.97, "density_g_per_cm3": 3.74, "volume_Å3_per_atom": 21.79, "magnetic_order": "antiferromagnetic", "kind_of_order_is_decided_in_this_method": false, "net_moment_μB_per_formula_unit": 0.0, "dimensions_of_bonding": 3, "is_polar": false, "nearest_neighbours_Å": {"Cu–F": 2.02, "Cu–Cl": 2.26, "Rb–F": 2.75}, "neighbours": {"Rb": "4 F (2 at 2.75 and 2 at 3.12 Å, the nearest two 95° apart) and 5 Cl (4 at 3.25 and 1 at 3.40 Å)", "Cu": "4 F (2 at 2.02 and 2 at 2.51 Å) and 2 Cl at 2.26 Å [CuF₄Cl₂ octahedron, uneven bonds]", "Cl": "1 Cu at 2.26 Å and 5 Rb (4 at 3.25 and 1 at 3.40 Å)", "F1": "2 Cu at 2.02 Å (180° apart) and 4 Rb at 3.12 Å", "F2": "2 Cu at 2.51 Å and 4 Rb at 2.75 Å"}, "shortest_distances_of_other_pairs_Å": {"Rb–Rb": 3.71, "Rb–Cu": 3.72}, "lowest_mixture_of_other_formulas": [{"formula": "RbCuF3", "space_group": "I4/mcm", "share_of_atoms": 0.476, "formation_energy_eV_per_atom": -2.38, "structure_is_from": "the Materials Project"}, {"formula": "Rb2CuCl4", "space_group": "Cmce", "share_of_atoms": 0.333, "formation_energy_eV_per_atom": -1.635, "structure_is_from": "the Materials Project"}, {"formula": "RbCl", "space_group": "Fm-3m", "share_of_atoms": 0.191, "formation_energy_eV_per_atom": -2.225, "structure_is_from": "the Materials Project"}], "energy_above_that_mixture_meV_per_atom": 50}, "structure": {"cell": {"a": 4.047, "b": 5.014, "c": 15.032}, "sites": [["Rb", "4i", 0, 0, 0.3765], ["Cu", "2a", 0, 0, 0], ["Cl", "4i", 0, 0, 0.1506], ["F", "2b", 0, 0.5, 0.5], ["F", "2d", 0.5, 0, 0.5]], "relaxed_in": "r²SCAN", "before_relaxation": {"source": "a calculated one from the Alexandria database", "space_group": "I4/mmm", "cell": {"a": 4.532, "c": 15.32}, "sites": [["Rb", "4e", 0, 0, 0.3768], ["Cu", "2a", 0, 0, 0], ["Cl", "4e", 0, 0, 0.1498], ["F", "4c", 0, 0.5, 0]]}}, "notes_on_the_results": {"notes": ["The crystal's relaxation began in space group I4/mmm with 7 atoms in the primitive cell, and didn't keep that symmetry.", "Through its 2 Cl and 4 F, Cu shares corners with 4 Cu (Cu–F–Cu 180°). That count leaves out Rb.", "Another structure of this formula, one from the Materials Project in space group I4/mmm, lies 56 meV per atom above the crystal.", "Against the structure on which the magnetic orders were first compared, the lowest one's relaxation strains the crystal by up to 11.3%.", "The magnetic order is in doubt, since the runs that ranked the orders may have filled the orbitals differently.", "Without a U, the gap in r²SCAN of a compound with moments on an open d shell can be several times too narrow."]}, "run_times": {"relaxation_and_ground_state": ["The learned potential PET-MAD, first guess at the structure, which DFT may not use (7 atoms): 7 s on 4 vCPUs (AMD EPYC).", "r²SCAN single point, 9 runs: from 5 s (7 atoms, 147 k-points, light settings) to 19 s (7 atoms, 576 k-points, spin-polarised) on 4 vCPUs (Intel Xeon), summing to 1.7 min.", "r²SCAN single point, 4 runs (14 atoms, spin-polarised): from 8 s (100 k-points, light settings) to 33 s (288 k-points) on 16 vCPUs (Intel Xeon), summing to 66 s.", "r²SCAN relaxation, 5 runs (spin-polarised): from 10 s (7 atoms, 243 k-points, 5 steps) to 38 s (14 atoms, 135 k-points, 9 steps) on 16 vCPUs (Intel Xeon), summing to 2.0 min.", "r²SCAN single point with band energies, 3 runs (14 atoms, 288 k-points, spin-polarised): from 48 s (bands at 137 k-points) to 96 s (bands at 10 k-points) on 16 vCPUs (Intel Xeon), summing to 3.2 min.", "Together these used 1.8 vCPU-hours."]}}